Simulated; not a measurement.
{"film": "Rh", "face": "Rh(211)", "precursor": "Rh(cod)Cp", "co_reactants": ["N2H4"], "abbreviations": {"cod": "1,5-cyclooctadiene, C8H12", "CpH": "cyclopentadiene, C5H6", "Cp": "cyclopentadienyl, C5H5"}, "about": "A calculated cycle of thermal atomic layer deposition (ALD), in growth on one face of the film itself, so it says nothing of nucleation on another material. Its values are calculated, and use a measurement only where they say so. The precursor and the process may never have been tried, and volatility wasn't calculated. * marks an adsorbed species, (g) a gas and (s) a solid. Formulas show which atoms are joined, and no multiple bonds.", "caveat": "In rev-vdW-DF2's tests of this slab with Cl, CO and an adatom, a finer k-mesh than the energies' moved an energy of adsorption by up to 0.02 eV (1.3%), a wider cell (where the site was the same) by 0.006 eV (0.4%), and more held layers by 0.03 eV (1.7%), where the percentages are of those energies' mean size. The clean slab has no moment in rev-vdW-DF2, but r²SCAN+rVV10 has a magnetic state that is 2 meV an atom lower, which isn't used.", "series": ["Thermal ALD on Rh(211) with N2H4, in which the metal's precursor changes", "Thermal ALD on Rh(211) from Rh(cod)Cp, in which the co-reactant changes", "Thermal ALD from Rh(cod)Cp and N2H4, in which the film or its face changes"], "conditions": "Rh(cod)Cp at 10 Pa for 2 s, then N2H4 at 100 Pa for 10 s, each followed by 5 s in vacuum.", "method": {"slab": "The slab was cut from the crystal at rev-vdW-DF2's lattice (a = 3.811 Å), and is 8.4 Å thick, with its lowest 50% of atoms held. It has (111) terraces three atoms wide, between (100) steps.", "dft": "Plane-wave PAW DFT in our DFT code. Each adsorbed fragment and each step was calculated alone on a slab about 11 to 14 Å wide. Learned potentials proposed poses and paths, and rev-vdW-DF2 gave the structures and the adsorbates' harmonic vibrations. r²SCAN+rVV10, optB88-vdW and RPBE are single points on those. optB88-vdW is close kin to rev-vdW-DF2, so their agreement shows little. RPBE has no dispersion, and can leave a molecule unbound on those structures, which acts as a false barrier to its landing, so its kinetics means little for bulky precursors.", "network": "The steps were listed by rule: the loss of each ligand, the scissions of small fragments, chosen transfers of H and of ligands, and the ways to volatile products. A step outside that list may be faster. A metal complex or silane that any of our cycles doses is taken only in the pose in which it lands, even where a step makes it on the face. Some have a form that is lower by 0.2 to about 2 eV, so such a step can be far too slow. A larger ligand breaks down only by the one or two routes that a rough search with the learned potential PET-MAD found easiest, and takes H in one order. That choice matters: for one Ru precursor, adding other cycles' carbon fragments cut the growth 7 to 600 times, and the precursor's own deposition thousands of times.", "rates": "Harmonic transition-state theory, on the adsorbates' own modes less a saddle's lowest, with those under 50 cm⁻¹ raised to that, and ideal gases with their full entropy. There's no tunnelling, and equivalent paths count once. Diffusion and a molecule's landing in its adsorbed state are assumed to have no barrier. An atom joins or leaves a solid, with no barrier, as a bare adatom. On a flat face a lone one usually lies well above the solid, so the last ligand may leave more easily at a real step or island. A metal atom can also do so with one of the face's O, as at a kink, and in a further run with one halogen. Either can give etching, which may or may not be real. Where DFT's layers of a compound film's own elements, or of Al or Zn, gather into islands, atoms also pass straight between those and the solids, which can speed etching as well as growth, though a step's values are a lone adatom's. Other atoms first have to leave theirs.", "simulation": "Our own mean-field rate equations, with 15 sites a nm² and nothing fitted to measurements, ran from the clean face for up to 100 cycles. Residues can go on building up for thousands, so even a growth that isn't marked as still changing may later fall, or stop. By-products never return, one with a metal, Si or B but no C or H leaves no faster than its vapour pressure in that functional allows (where it isn't also a reactant, and the calculated solids and 100 Pa of O2 can make it up; RPBE's is often many powers of ten above the others', and can give false etching), and the face keeps its structure. In a cycle, residues stay on top and block the face, and a solid that their chemical potentials favour is only noted. The precursor was also run by itself, on the steps that all its cycles on this face share, and once more with its metal's carbides, nitrides, oxides and phosphides free to grow and one atomic layer of the film within reach. Any carbon of its own can also become graphite, with no barrier, in a third such run, and in no other. In those three its own O, and its N except on a nitride, are crowded as its other fragments are. No other solid has a surface of its own, so the model can miss the growth of an oxide that ends a real window. The cycles ended sooner only where they repeated exactly, or were very slow to integrate. Any others are marked as still changing if their deposit varied by over 5% plus 0.005 atoms a nm² in the last 30, unless they swing. A swing's mean can depend on the time steps. Bare foreign adatoms that are under 1e-20 a site name no solid, unless the face also holds islands of them, or bare carbon chains.", "crowding": "A fragment's binding weakens as in DFT's layers of it, or of one with the same two or more atoms other than H, and steeply beyond the densest, which a small cell can make too sharp for a large ligand. Any other, and NH3, is raised by the layer's spreading pressure times its van der Waals footprint, and if it's volatile by at most its binding. Any attraction in DFT's layers is left out, unless single atoms gather into islands. A gas with a calculated vapour pressure counts as volatile above 1e-4 Pa, a sharp switch that can itself start or stop the growth. Only this cycle's own layers lend their curves, so another cycle on this face may crowd the same fragment differently. A molecule that may lie on top of the layer takes almost no room, so one that evaporates slowly can pile up past a layer. A metal complex's saddle is raised as its reactants are, and any other by the mean of its two sides. There are no hydrogen bonds between unlike species, so NH3 and H2O are hindered too much. In 5678 of our rev-vdW-DF2 calculations of a fragment or a saddle in a layer of another, made after this rule was chosen, the mean rise was 0.52 eV, and 0.80 eV by this rule, whose mean error was 0.50 eV (77% of the rises' mean size). 40% of those layers were of O, CO, Cl or F, and 75% on pure metals. A full layer can jam, since a step's products need their whole size in it, which can give a false lack of growth. Growth can be very sensitive to those sizes: making one residue 7% smaller cut one cycle's a hundredfold, and giving fragments that differ only in H their own sizes, in place of one, moved some onsets by over 200 K, in several functionals alike. The model also assumes that H crowds only H, that bare metal atoms crowd only each other, that a co-reactant's own O, N, halogen, Si, B, Al or Zn species crowd only each other (but for O beside a halide or oxide precursor), and that all the rest crowd each other. In DFT's layers those groups do crowd each other. The assumption stands in for a real layer's defects and for reactions on top of it, so the groups' amounts can add up to more than a real face holds. One further run has a single group. Where a layer was calculated in two cells, and its lone fragment binds more strongly in the wider one than in the narrower, that gain is left out, as is any smaller repulsion."}, "checks_against_measurements": ["This model missed our pass mark against published processes (70% of each outcome right, and temperatures within 50 K, better than guessing their median and 75% in order). So did an earlier version, whose cases guided its changes. It ran at its own doses, on flat faces, and is fitted to no case, but wasn't built blind to any. Growth counted, self-limited or not, at any temperature that the paper tried, unless one foreign solid stayed favoured. The figures are rev-vdW-DF2's. Its new cases are too few for a pass. Of 6 processes that grew the metal, it grew it in 3, but all of those are just old cases with one more dose. In 6 that grew an oxide or a nitride, it grew no metal, but nothing else either. For 7 precursors, its temperatures of decomposition were a mean 219 K from the published ones (42% of the absolute temperature; +162 K with its sign), or 120 K (23%; +40 K) if their carbon can become graphite, against 85 K for guessing their median. Many of the published ones are only upper bounds, and one is disputed. On the old cases, which are no test of the changes, it grew the metal in 19 of the 24 that did (RPBE in 4, and rev-vdW-DF2 in 2 if every adsorbate crowds every other), and wrongly in 3 of the 11 that didn't. It was off by 78 K (16%; +58 K) in 18 lowest reported temperatures of growth, against 47 K for guessing, and by 267 K (50%; +255 K) in 8 of decomposition, or 126 K (24%; +37 K) with graphite, against 86 K. Temperatures outside 50 to 650 °C count as those ends, and without graphite 9 of the 15 precursors didn't decompose below 650 °C. Most of the processes that grew the metal burn the ligands of Ru, Rh or Ir, and none confirms the model's growth from a chloride, or of a silicide or an aluminide.", "Against the tabulated enthalpies of 26 whole reactions of 12 precursors (halides, carbonyls and RuO₄), for each molecule of precursor, the mean absolute error was 1.57 eV (47% of the mean size) in rev-vdW-DF2, 1.59 (47%) in r²SCAN+rVV10, 1.94 (57%) in optB88-vdW and 1.76 (52%) in RPBE. Every one was too far uphill in every method, so the methods' spread doesn't show this error. VASP repeated three of them in all but RPBE, and was a further 0.05 to 0.36 eV uphill (2% to 13% of the error). In rev-vdW-DF2, 93 differences between them of over 0.3 eV (5.1 on average) were 15% off, and 95% had the right sign. So rev-vdW-DF2 missed our pass mark (0.5 eV and 15%). For 3 that burn two precursors' ligands, the mean absolute error was 5.53 eV (8.9% of the mean size) in rev-vdW-DF2, 4.46 (7.1%) in r²SCAN+rVV10, 5.67 (9.1%) in optB88-vdW and 4.88 (7.8%) in RPBE. So rev-vdW-DF2 missed our pass mark (the same).", "Against 15 barriers of small molecules on Ru, Rh, Ir and NiAl, derived from measurements (three are those of functionals that match molecular beams, one of them RPBE), the mean absolute error was 0.41 eV (46% of the mean size) in rev-vdW-DF2, 0.50 (55%) in r²SCAN+rVV10, 0.35 (39%) in optB88-vdW and 0.16 (18%) in RPBE. On average rev-vdW-DF2 put the 7 from the gas 0.56 eV (77%) too low, the 5 splittings on the surface 0.29 eV (31%) too low and the 3 recombinations 0.28 eV (22%) too high. In rev-vdW-DF2, 29 differences between them of over 0.2 eV (0.87 on average) were 58% off, and 86% had the right sign. So rev-vdW-DF2 missed our pass mark (0.2 eV and 25%, with differences under 50% off and 85% right in sign). RPBE met it. Trends between faces are barely tested. No measured case had a halogen, a precursor or a large ligand, or was on Mo or a silicide.", "Against 9 binding energies of H, O and small molecules on Ru, Rh and Ir, derived from measurements, the mean absolute error was 0.33 eV (29% of the mean size) in rev-vdW-DF2, 0.49 (43%) in r²SCAN+rVV10, 0.33 (29%) in optB88-vdW and 0.29 (25%) in RPBE. In rev-vdW-DF2, all of them were too strong. RPBE's error is mostly that of NH₃ and two alkanes, which it binds too weakly or not at all. In rev-vdW-DF2, 7 differences between them of over 0.2 eV (0.61 on average) were 25% off, and 100% had the right sign. So rev-vdW-DF2 missed our pass mark (0.2 eV and 25%, with differences under 50% off and 85% right in sign). Trends between faces are barely tested. No measured case had a halogen, a precursor or a large ligand, or was on Mo or a compound."], "this_network": {"fragments": 89, "steps": {"with a saddle": 117, "with no saddle on their lowest proposed path": 1, "with an estimated top": 1}, "layers": 14}, "how_steps_are_given": "Each functional's list is the reaction energy and the barrier (electronic, in eV), and log10 of the rate constant per second at 200, 300 and 400 °C. All are for the bare face, and count from reactants that lie apart, so crowding changes them. A rate is the constant times each reactant's coverage, and a landing's is for one site at its dose's pressure. The bonds and the prefactor are rev-vdW-DF2's, and the prefactor goes with the electronic barrier at 300 °C. The lists of fastest steps rank only scissions, chosen transfers and desorption, and not additions or most other reverse steps, which may be faster.", "cycle": {"simulation": "rev-vdW-DF2's at 375 °C", "outcome": "self-limited growth", "its last cycle's balance for each Rh atom, to two figures, without traces but with side reactions, which an endless supply of gas can make huge": "Rh(cod)Cp(g) + 1.5e+07 N2H4(g) → Rh(s) + 0.058 C2H4(g) + 0.21 C2H2(g) + 0.39 NHNH(g) + 11 HCN(g) + 2.9e+07 H2(g) + 1.4e+07 N2(g) + 1.2 CH4(g) + 410000 NH3(g)", "route": "One closed route along that cycle's net flows, for one unit of Rh. Others run beside it, so its net reaction needn't be the balance.", "net": {"reaction": "Rh(cod)Cp(g) + 13/2 N2H4(g) → Rh(s) + 13 HCN(g) + 15 H2(g)", "electronic energy, and free energy at 200, 300 and 400 °C with each gas at 1 bar, in eV": {"rev-vdW-DF2": [15.48, -2.65, -5.56, -8.52], "r²SCAN+rVV10": [17.68, -0.45, -3.37, -6.33], "optB88-vdW": [14.09, -4.04, -6.95, -9.91], "RPBE": [12.69, -5.44, -8.36, -11.32]}, "agreement": "The functionals agree on the sign at 300 °C, where they differ by up to 4.99 eV, or 82% of its mean size.", "by_other_methods": {"about": "Enthalpy at 298 K, partly from measurement. The gases and the solid's free atoms are in each method, in Gaussians, with rev-vdW-DF2's vibrations. The atoms condense by their elements' measured enthalpies of sublimation (CRC Handbook, 2000), and a compound forms from its elements in rev-vdW-DF2. It has no spin–orbit coupling, whose lowering of a heavy atom would put deposition further downhill. No rate or simulation uses it. Against the tabulated enthalpies of 12 reductions of gaseous halides and oxides by H₂, the mean absolute error was 0.46 eV (20% of the mean size) in ωB97M-V, 0.55 (23%) in ωB97M(2) and 0.35 (15%) in CCSD(T). So ωB97M-V missed our pass mark (0.5 eV and 15%). On the 26 reactions by which the slabs' methods were checked, the mean absolute error was 0.72 eV (21% of the mean size) in ωB97M-V, 0.85 (25%) in ωB97M(2) and 0.32 (9.4%) in CCSD(T). On the 3 that burn ligands, the mean absolute error was 1.68 eV (2.7% of the mean size) in ωB97M-V, 1.68 (2.7%) in ωB97M(2) and 0.32 (2.1%) in CCSD(T) (on the 1 that gave a value). No scored case had Rh or Ir.", "enthalpy_at_25_°C_eV": {"CCSD(T)": 9.02, "ωB97M-V": 10.6, "ωB97M(2)": 9.99}}}, "doses": [{"dose": "Rh(cod)Cp", "sum": "Rh(cod)Cp(g) + C* → Rh(s) + 2 CCHCHC* + 2 CCHC* + 11/2 H2(g)", "steps": [{"step": "Rh(cod)Cp(g) → Rh(cod)(Cp)*", "rev-vdW-DF2": [-3.16, 0.0, 3.7, 3.6, 3.6], "r²SCAN+rVV10": [-3.76, 0.0, 3.7, 3.6, 3.6], "optB88-vdW": [-3.07, 0.0, 3.7, 3.6, 3.6], "RPBE": [0.18, 0.18, -3.4, -3.2, -3.0]}, {"step": "Rh(cod)(Cp)* → Rh(cod)* + (Cp)*", "rev-vdW-DF2": [-1.62, 0.24, 10.9, 11.3, 11.6], "r²SCAN+rVV10": [-1.64, 0.31, 10.1, 10.7, 11.1], "optB88-vdW": [-1.68, 0.18, 11.5, 11.8, 12.0], "RPBE": [-2.35, 0.09, 12.4, 12.6, 12.7], "bonds_at_the_saddle": "Rh–C 2.46 Å", "log10_prefactor": 13.4}, {"step": "Rh(cod)* → Rh(cyclo[CH2CH2CHCHCH2CHCHCH])* + H*", "rev-vdW-DF2": [-0.23, 0.53, 8.2, 8.9, 9.4], "r²SCAN+rVV10": [-0.33, 0.5, 8.4, 9.1, 9.6], "optB88-vdW": [-0.11, 0.66, 6.8, 7.8, 8.4], "RPBE": [-0.01, 0.69, 6.5, 7.5, 8.2], "bonds_at_the_saddle": "C–H 1.41 Å", "log10_prefactor": 13.6}, {"step": "Rh(cyclo[CH2CH2CHCHCH2CHCHCH])* → Rh* + cyclo[CH2CH2CHCHCH2CHCHCH]*", "note": "Its top is the highest of several saddles.", "rev-vdW-DF2": [0.02, 3.2, 5.0, 6.2], "r²SCAN+rVV10": [-0.01, 0.94, 2.9, 4.7, 6.0], "optB88-vdW": [-0.06, 0.77, 4.8, 6.3, 7.3], "RPBE": [0.14, 0.84, 4.1, 5.7, 6.8], "bonds_at_the_saddle": "Rh–C 2.87 Å", "log10_prefactor": 13.0}, {"step": "cyclo[CH2CH2CHCHCH2CHCHCH]* → cyclo[CCH2CH2CHCHCH2CHCH]* + H*", "rev-vdW-DF2": [-0.28, 0.34, 10.6, 11.0, 11.3], "r²SCAN+rVV10": [-0.32, 0.34, 10.6, 11.0, 11.3], "optB88-vdW": [-0.14, 0.5, 8.9, 9.6, 10.1], "RPBE": [-0.19, 0.47, 9.3, 9.9, 10.3], "bonds_at_the_saddle": "C–H 1.56 Å", "log10_prefactor": 14.0}, {"step": "cyclo[CCH2CH2CHCHCH2CHCH]* → cyclo[CCCH2CH2CHCHCH2CH]* + H*", "rev-vdW-DF2": [-0.18, 0.6, 8.4, 9.3, 9.9], "r²SCAN+rVV10": [-0.33, 0.52, 9.2, 10.0, 10.5], "optB88-vdW": [-0.11, 0.72, 7.1, 8.2, 9.0], "RPBE": [0.06, 0.88, 5.5, 6.9, 7.9], "bonds_at_the_saddle": "C–H 1.49 Å", "log10_prefactor": 14.6}, {"step": "cyclo[CCCH2CH2CHCHCH2CH]* → cyclo[CCCH2CH2CCHCH2CH]* + H*", "rev-vdW-DF2": [0.33, 0.77, 6.7, 7.9, 8.7], "r²SCAN+rVV10": [0.29, 0.78, 6.7, 7.8, 8.7], "optB88-vdW": [0.39, 0.84, 6.0, 7.3, 8.2], "RPBE": [0.49, 0.94, 4.9, 6.4, 7.5], "bonds_at_the_saddle": "C–H 1.72 Å", "log10_prefactor": 14.7}, {"step": "cyclo[CCCH2CH2CCHCH2CH]* → cyclo[CCCH2CH2CCCH2CH]* + H*", "rev-vdW-DF2": [-0.66, 0.28, 11.2, 11.5, 11.7], "r²SCAN+rVV10": [-0.75, 0.28, 11.2, 11.5, 11.7], "optB88-vdW": [-0.57, 0.39, 10.0, 10.5, 10.9], "RPBE": [-0.41, 0.56, 8.2, 9.1, 9.6], "bonds_at_the_saddle": "C–H 1.57 Å", "log10_prefactor": 14.0}, {"step": "cyclo[CCCH2CH2CCCH2CH]* → cyclo[CCCH2CHCCCHCH2]* + H*", "rev-vdW-DF2": [-0.08, 0.67, 7.1, 8.2, 8.9], "r²SCAN+rVV10": [-0.11, 0.69, 7.0, 8.0, 8.8], "optB88-vdW": [-0.02, 0.76, 6.1, 7.3, 8.2], "RPBE": [0.06, 0.82, 5.5, 6.8, 7.8], "bonds_at_the_saddle": "C–H 1.58 Å", "log10_prefactor": 14.1}, {"step": "cyclo[CCCH2CHCCCHCH2]* → CCHCH2CCCH2CHC*", "rev-vdW-DF2": [-0.37, 4.0, 5.6, 6.8], "r²SCAN+rVV10": [-0.47, 0.91, 4.1, 5.7, 6.9], "optB88-vdW": [-0.29, 0.95, 3.6, 5.4, 6.6], "RPBE": [-0.28, 3.9, 5.6, 6.8], "bonds_at_the_saddle": "C–C 1.94 Å", "log10_prefactor": 13.7}, {"step": "CCHCH2CCCH2CHC* → CCHCH2CCCHCHC* + H*", "rev-vdW-DF2": [-0.51, 0.56, 8.4, 9.3, 9.9], "r²SCAN+rVV10": [-0.62, 0.53, 8.8, 9.6, 10.1], "optB88-vdW": [-0.47, 0.63, 7.6, 8.6, 9.3], "RPBE": [-0.52, 0.56, 8.4, 9.3, 9.9], "bonds_at_the_saddle": "C–H 1.52 Å", "log10_prefactor": 14.2}, {"step": "CCHCH2CCCHCHC* → CCH2CHC* + CCHCHC*", "rev-vdW-DF2": [-0.07, 1.6, -3.7, -0.7, 1.4], "r²SCAN+rVV10": [-0.24, 1.55, -3.2, -0.3, 1.7], "optB88-vdW": [0.0, 1.69, -4.6, -1.5, 0.7], "RPBE": [-0.09, 1.65, -4.2, -1.1, 1.0], "bonds_at_the_saddle": "C–C 1.97 Å", "log10_prefactor": 13.4}, {"step": "(Cp)* → cyclo[CCHCHCHCH]* + H*", "rev-vdW-DF2": [0.12, 0.76, 6.8, 8.0, 8.8], "r²SCAN+rVV10": [-0.07, 0.64, 8.1, 9.1, 9.7], "optB88-vdW": [0.25, 0.91, 5.2, 6.7, 7.7], "RPBE": [0.53, 1.18, 2.4, 4.4, 5.7], "bonds_at_the_saddle": "C–H 1.58 Å", "log10_prefactor": 14.7}, {"step": "cyclo[CCHCHCHCH]* → cyclo[CCCHCHCH]* + H*", "rev-vdW-DF2": [0.24, 0.83, 5.5, 6.8, 7.7], "r²SCAN+rVV10": [0.27, 0.91, 4.6, 6.1, 7.1], "optB88-vdW": [0.27, 0.9, 4.8, 6.2, 7.3], "RPBE": [0.31, 0.83, 5.5, 6.8, 7.8], "bonds_at_the_saddle": "C–H 1.57 Å", "log10_prefactor": 14.1}, {"step": "cyclo[CCCHCHCH]* → CCHCHCHC*", "rev-vdW-DF2": [-1.0, 0.44, 9.0, 9.8, 10.3], "r²SCAN+rVV10": [-1.07, 0.44, 9.1, 9.8, 10.4], "optB88-vdW": [-1.0, 0.48, 8.6, 9.4, 10.0], "RPBE": [-1.07, 0.36, 9.9, 10.5, 10.9], "bonds_at_the_saddle": "C–C 1.85 Å", "log10_prefactor": 13.7}, {"step": "CCHCHCHC* → CHCHC* + CHC*", "rev-vdW-DF2": [-0.08, 1.17, 1.4, 3.5, 5.0], "r²SCAN+rVV10": [-0.24, 1.15, 1.6, 3.7, 5.1], "optB88-vdW": [-0.01, 1.24, 0.7, 2.9, 4.4], "RPBE": [-0.09, 1.22, 0.9, 3.0, 4.6], "bonds_at_the_saddle": "C–C 2.01 Å", "log10_prefactor": 13.8}, {"step": "CCH2CHC* → CCHCHC* + H*", "rev-vdW-DF2": [-0.33, 0.63, 8.0, 8.9, 9.6], "r²SCAN+rVV10": [-0.41, 0.62, 8.1, 9.0, 9.6], "optB88-vdW": [-0.25, 0.74, 6.9, 8.0, 8.7], "RPBE": [-0.19, 0.75, 6.7, 7.8, 8.6], "bonds_at_the_saddle": "C–H 1.41 Å", "log10_prefactor": 14.4}, {"step": "CHCHC* → CCHC* + H*", "rev-vdW-DF2": [0.36, 0.97, 4.5, 6.1, 7.2], "r²SCAN+rVV10": [0.32, 0.97, 4.5, 6.1, 7.2], "optB88-vdW": [0.46, 1.09, 3.3, 5.1, 6.4], "RPBE": [0.5, 1.13, 2.9, 4.8, 6.1], "bonds_at_the_saddle": "C–H 1.56 Å", "log10_prefactor": 14.7}, {"step": "CHC* + C* → CCHC*", "rev-vdW-DF2": [0.89, 1.95, -7.6, -3.9, -1.4], "r²SCAN+rVV10": [1.07, 2.07, -8.8, -5.0, -2.3], "optB88-vdW": [0.8, 2.01, -8.2, -4.4, -1.8], "RPBE": [0.83, 1.99, -8.0, -4.3, -1.7], "bonds_at_the_saddle": "C–C 1.80 Å", "log10_prefactor": 13.2}, {"step": "2 H* → H2*, with no saddle by assumption", "times": "11/2", "note": "Many starts of H2* fell apart as they relaxed on the learned potential PET-MAD, so the simulation lets it split and rejoin with no saddle, beside any path that has one. DFT didn't test that.", "reaction_energy_eV": {"rev-vdW-DF2": 0.54, "r²SCAN+rVV10": 0.6, "optB88-vdW": 0.52, "RPBE": 0.48}}, {"step": "H2* → H2(g)", "times": "11/2", "rev-vdW-DF2": [0.59, 0.59, 8.3, 9.3, 10.0], "r²SCAN+rVV10": [0.75, 0.75, 6.5, 7.8, 8.7], "optB88-vdW": [0.52, 0.52, 9.0, 9.8, 10.4], "RPBE": [0.38, 0.38, 10.5, 11.1, 11.5], "log10_prefactor": 14.4}, {"step": "Rh* → Rh(s)", "reaction_energy_eV": {"rev-vdW-DF2": -0.4, "r²SCAN+rVV10": -0.39, "optB88-vdW": -0.38, "RPBE": -0.34}}]}, {"dose": "N2H4", "sum": "2 CCHCHC* + 13/2 N2H4(g) + 2 CCHC* → 13 HCN(g) + 19/2 H2(g) + C*", "steps": [{"step": "CCHCHC* → CCHCC* + H*", "times": "2", "rev-vdW-DF2": [0.57, 1.16, 3.1, 5.0, 6.3], "r²SCAN+rVV10": [0.58, 1.22, 2.5, 4.5, 5.9], "optB88-vdW": [0.7, 1.3, 1.6, 3.7, 5.2], "RPBE": [0.71, 1.31, 1.5, 3.6, 5.2], "bonds_at_the_saddle": "C–H 1.64 Å", "log10_prefactor": 15.2}, {"step": "CCHCC* → CCHC* + C*", "times": "2", "rev-vdW-DF2": [-0.58, 0.91, 3.8, 5.4, 6.6], "r²SCAN+rVV10": [-0.74, 3.6, 5.3, 6.5], "optB88-vdW": [-0.57, 0.94, 3.4, 5.2, 6.4], "RPBE": [-0.64, 0.88, 4.0, 5.7, 6.8], "bonds_at_the_saddle": "C–C 1.96 Å", "log10_prefactor": 13.4}, {"step": "N2H4(g) → N2H4*", "times": "13/2", "rev-vdW-DF2": [-1.78, 0.0, 5.2, 5.1, 5.1], "r²SCAN+rVV10": [-1.97, 0.0, 5.2, 5.1, 5.1], "optB88-vdW": [-1.76, 0.0, 5.2, 5.1, 5.1], "RPBE": [-0.93, 0.0, 5.2, 5.1, 5.1]}, {"step": "N2H4* → NH2NH* + H*", "times": "13/2", "rev-vdW-DF2": [-0.37, 0.73, 7.5, 8.5, 9.2], "r²SCAN+rVV10": [-0.46, 0.77, 7.1, 8.1, 8.9], "optB88-vdW": [-0.33, 0.77, 7.0, 8.1, 8.8], "RPBE": [-0.22, 0.85, 6.2, 7.4, 8.3], "bonds_at_the_saddle": "N–H 1.61 Å", "log10_prefactor": 14.9}, {"step": "NH2NH* → NHNH* + H*", "times": "13/2", "rev-vdW-DF2": [-0.28, 0.96, 5.4, 6.8, 7.8], "r²SCAN+rVV10": [-0.41, 0.97, 5.2, 6.7, 7.7], "optB88-vdW": [-0.2, 1.04, 4.5, 6.1, 7.2], "RPBE": [0.01, 1.18, 3.0, 4.8, 6.1], "bonds_at_the_saddle": "N–H 1.51 Å", "log10_prefactor": 15.2}, {"step": "NHNH* → 2 NH*", "times": "13/2", "rev-vdW-DF2": [-1.07, 0.79, 5.8, 7.1, 8.1], "r²SCAN+rVV10": [-1.07, 0.83, 5.3, 6.8, 7.8], "optB88-vdW": [-1.1, 0.77, 6.0, 7.3, 8.2], "RPBE": [-1.23, 0.77, 5.9, 7.3, 8.2], "bonds_at_the_saddle": "N–N 1.83 Å", "log10_prefactor": 14.0}, {"step": "NH* → H* + N*", "times": "13", "rev-vdW-DF2": [-0.13, 1.06, 3.4, 5.1, 6.4], "r²SCAN+rVV10": [-0.22, 1.08, 3.2, 5.0, 6.2], "optB88-vdW": [-0.1, 1.11, 2.9, 4.7, 6.0], "RPBE": [-0.1, 1.09, 3.1, 4.9, 6.2], "bonds_at_the_saddle": "N–H 1.46 Å", "log10_prefactor": 14.5}, {"step": "CCHC* + H* → CHCHC*", "times": "4", "rev-vdW-DF2": [-0.36, 0.61, 6.5, 7.7, 8.5], "r²SCAN+rVV10": [-0.32, 0.65, 6.1, 7.3, 8.2], "optB88-vdW": [-0.46, 0.63, 6.3, 7.5, 8.4], "RPBE": [-0.5, 0.63, 6.4, 7.5, 8.4], "bonds_at_the_saddle": "C–H 1.56 Å", "log10_prefactor": 13.0}, {"step": "CHCHC* → CHC* + CH*", "times": "4", "rev-vdW-DF2": [-0.37, 1.21, 0.7, 2.9, 4.4], "r²SCAN+rVV10": [-0.51, 1.26, 0.2, 2.5, 4.1], "optB88-vdW": [-0.24, 1.28, -0.1, 2.3, 3.9], "RPBE": [-0.22, 1.25, 0.3, 2.5, 4.1], "bonds_at_the_saddle": "C–C 1.70 Å", "log10_prefactor": 13.5}, {"step": "CHC* → CH* + C*", "times": "4", "rev-vdW-DF2": [-0.02, 1.45, -1.7, 0.9, 2.8], "r²SCAN+rVV10": [-0.16, 1.52, -2.4, 0.3, 2.3], "optB88-vdW": [0.11, 1.52, -2.4, 0.3, 2.3], "RPBE": [0.09, 1.49, -2.1, 0.6, 2.5], "bonds_at_the_saddle": "C–C 1.91 Å", "log10_prefactor": 13.7}, {"step": "CH* → C* + H*", "times": "8", "rev-vdW-DF2": [-0.16, 0.72, 6.8, 7.9, 8.7], "r²SCAN+rVV10": [-0.24, 0.72, 6.8, 7.9, 8.7], "optB88-vdW": [-0.09, 0.81, 5.8, 7.1, 8.0], "RPBE": [-0.11, 0.77, 6.2, 7.5, 8.3], "bonds_at_the_saddle": "C–H 1.37 Å", "log10_prefactor": 14.2}, {"step": "C* + N* → CN*", "times": "13", "rev-vdW-DF2": [0.06, 1.67, -4.6, -1.5, 0.7], "r²SCAN+rVV10": [0.15, 1.82, -6.3, -2.9, -0.5], "optB88-vdW": [-0.04, 1.57, -3.6, -0.7, 1.4], "RPBE": [0.02, 1.58, -3.7, -0.8, 1.3], "bonds_at_the_saddle": "C–N 2.11 Å", "log10_prefactor": 13.1}, {"step": "CN* + H* → HCN*", "times": "13", "rev-vdW-DF2": [0.35, 0.72, 5.3, 6.7, 7.6], "r²SCAN+rVV10": [0.43, 0.78, 4.8, 6.2, 7.3], "optB88-vdW": [0.33, 0.75, 5.1, 6.5, 7.5], "RPBE": [0.38, 0.72, 5.3, 6.7, 7.6], "bonds_at_the_saddle": "C–H 1.49 Å", "log10_prefactor": 13.1}, {"step": "HCN* → HCN(g)", "times": "13", "rev-vdW-DF2": [2.24, 2.24, -6.2, -2.2, 0.7], "r²SCAN+rVV10": [2.55, 2.55, -9.5, -4.9, -1.6], "optB88-vdW": [2.06, 2.06, -4.3, -0.6, 2.0], "RPBE": [1.31, 1.31, 3.6, 6.0, 7.6], "log10_prefactor": 17.5}, {"step": "2 H* → H2*", "times": "19/2", "rev-vdW-DF2": [0.54, 0.55, 7.6, 8.7, 9.6], "r²SCAN+rVV10": [0.6, 0.6, 6.9, 8.2, 9.1], "optB88-vdW": [0.52, 0.55, 7.7, 8.9, 9.6], "RPBE": [0.48, 0.5, 8.2, 9.3, 10.0], "bonds_at_the_saddle": "H–H 1.06 Å", "log10_prefactor": 13.5}, {"step": "H2* → H2(g)", "times": "19/2", "values": "as above"}]}]}, "competing_reactions": {"fastest_steps_of_each_reactant_and_ligand": {"Rh(cod)(Cp)*": [{"step": "Rh(cod)(Cp)* → Rh(cod)* + (Cp)*", "values": "as above"}, {"step": "Rh(cod)(Cp)* → Rh(cyclo[CCH2CH2CHCHCH2CH2CH])(Cp)* + H*", "rev-vdW-DF2": [-1.56, 0.34, 10.4, 10.9, 11.2], "r²SCAN+rVV10": [-1.69, 0.33, 10.5, 11.0, 11.3], "optB88-vdW": [-1.51, 0.42, 9.5, 10.2, 10.6], "RPBE": [-1.81, 0.36, 10.1, 10.7, 11.0], "bonds_at_the_saddle": "C–H 1.56 Å", "log10_prefactor": 13.9}, {"step": "Rh(cod)(Cp)* → Rh(cyclo[CCHCHCHCH])(cod)* + H*", "rev-vdW-DF2": [-1.13, 0.47, 9.7, 10.4, 10.8], "r²SCAN+rVV10": [-1.21, 0.38, 10.7, 11.1, 11.5], "optB88-vdW": [-1.06, 0.62, 8.1, 9.1, 9.7], "RPBE": [-1.47, 0.48, 9.6, 10.3, 10.8], "bonds_at_the_saddle": "C–H 1.57 Å", "log10_prefactor": 14.5}, {"step": "Rh(cod)(Cp)* → Rh(cod)Cp(g)", "rev-vdW-DF2": [3.16, 3.16, -15.5, -9.5, -5.3], "r²SCAN+rVV10": [3.76, 3.76, -21.9, -14.8, -9.8], "optB88-vdW": [3.07, 3.07, -14.5, -8.6, -4.6], "RPBE": [-0.18, 0.0, 13.0, 13.1, 13.1], "log10_prefactor": 18.3}], "N2H4*": [{"step": "N2H4* → 2 NH2*", "rev-vdW-DF2": [-2.1, 0.36, 10.5, 11.0, 11.4], "r²SCAN+rVV10": [-2.23, 0.46, 9.5, 10.2, 10.7], "optB88-vdW": [-2.12, 0.32, 10.9, 11.4, 11.7], "RPBE": [-2.12, 0.26, 11.5, 11.9, 12.1], "bonds_at_the_saddle": "N–N 1.89 Å", "log10_prefactor": 14.2}, {"step": "N2H4* → NH2NH* + H*", "values": "as above"}, {"step": "N2H4* → N2H4(g)", "rev-vdW-DF2": [1.78, 1.78, -1.3, 1.8, 4.0], "r²SCAN+rVV10": [1.97, 1.97, -3.3, 0.2, 2.6], "optB88-vdW": [1.76, 1.76, -1.0, 2.1, 4.2], "RPBE": [0.93, 0.93, 7.8, 9.3, 10.4], "log10_prefactor": 17.5}], "cod*": [{"step": "cod* → cyclo[CH2CH2CHCHCH2CHCHCH]* + H*", "rev-vdW-DF2": [-0.4, 0.34, 10.2, 10.6, 10.9], "r²SCAN+rVV10": [-0.5, 0.29, 10.7, 11.0, 11.2], "optB88-vdW": [-0.35, 0.43, 9.2, 9.8, 10.2], "RPBE": [-0.14, 0.59, 7.5, 8.4, 9.0], "bonds_at_the_saddle": "C–H 1.37 Å", "log10_prefactor": 13.6}, {"step": "cod* → cyclo[CCH2CH2CHCHCH2CH2CH]* + H*", "rev-vdW-DF2": [-0.22, 0.4, 9.7, 10.2, 10.6], "r²SCAN+rVV10": [-0.31, 0.39, 9.8, 10.3, 10.6], "optB88-vdW": [-0.05, 0.56, 8.0, 8.8, 9.4], "RPBE": [0.02, 0.67, 6.9, 7.8, 8.5], "bonds_at_the_saddle": "C–H 1.57 Å", "log10_prefactor": 13.8}, {"step": "cod* → cod(g)", "rev-vdW-DF2": [2.73, 2.73, -10.5, -5.5, -2.0], "r²SCAN+rVV10": [3.17, 3.17, -15.2, -9.4, -5.3], "optB88-vdW": [2.69, 2.69, -10.1, -5.2, -1.7], "RPBE": [0.95, 0.95, 8.3, 10.1, 11.2], "log10_prefactor": 18.5}], "(Cp)*": [{"step": "(Cp)* → cyclo[CCHCHCHCH]* + H*", "values": "as above"}]}, "the_precursor_alone": {"about": "One dose and purge of the precursor on the clean face at 400 °C, in rev-vdW-DF2's simulation.", "gases_given_off_less_taken_up_per_nm2": {"H2(g)": 8.6, "Rh(cod)Cp(g)": -1.4, "C2H2(g)": 0.22}, "left_on_each_nm2": {"CCHCC*": 2.0, "CCHC*": 1.5, "CCHCHC*": 0.96, "C2*": 0.26, "CHCCCHCHC*": 0.079}, "one_of_its_routes": "Rh(cod)Cp(g) → Rh(s) + 2 CCHCHC* + 5/3 CCHC* + 17/3 H2(g)", "steps": [{"step": "Rh(cod)Cp(g) → Rh(cod)(Cp)*", "values": "as above"}, {"step": "Rh(cod)(Cp)* → Rh(cod)* + (Cp)*", "values": "as above"}, {"step": "Rh(cod)* → Rh(cyclo[CH2CH2CHCHCH2CHCHCH])* + H*", "values": "as above"}, {"step": "Rh(cyclo[CH2CH2CHCHCH2CHCHCH])* → Rh* + cyclo[CH2CH2CHCHCH2CHCHCH]*", "values": "as above"}, {"step": "cyclo[CH2CH2CHCHCH2CHCHCH]* → cyclo[CCH2CH2CHCHCH2CHCH]* + H*", "values": "as above"}, {"step": "cyclo[CCH2CH2CHCHCH2CHCH]* → cyclo[CCCH2CH2CHCHCH2CH]* + H*", "values": "as above"}, {"step": "cyclo[CCCH2CH2CHCHCH2CH]* → cyclo[CCCH2CH2CCHCH2CH]* + H*", "values": "as above"}, {"step": "cyclo[CCCH2CH2CCHCH2CH]* → cyclo[CCCH2CH2CCCH2CH]* + H*", "values": "as above"}, {"step": "cyclo[CCCH2CH2CCCH2CH]* → cyclo[CCCH2CHCCCHCH2]* + H*", "values": "as above"}, {"step": "cyclo[CCCH2CHCCCHCH2]* → CCHCH2CCCH2CHC*", "values": "as above"}, {"step": "CCHCH2CCCH2CHC* → CCHCH2CCCHCHC* + H*", "values": "as above"}, {"step": "CCHCH2CCCHCHC* → CCH2CHC* + CCHCHC*", "values": "as above"}, {"step": "(Cp)* → cyclo[CCHCHCHCH]* + H*", "values": "as above"}, {"step": "cyclo[CCHCHCHCH]* → cyclo[CCCHCHCH]* + H*", "values": "as above"}, {"step": "cyclo[CCCHCHCH]* → CCHCHCHC*", "values": "as above"}, {"step": "CCHCHCHC* → CHCHC* + CHC*", "values": "as above"}, {"step": "CCH2CHC* → CCHCHC* + H*", "values": "as above"}, {"step": "CHCHC* → CCHC* + H*", "values": "as above"}, {"step": "CHC* → C2* + H*", "times": "1/3", "rev-vdW-DF2": [0.39, 1.05, 3.4, 5.1, 6.4], "r²SCAN+rVV10": [0.32, 1.05, 3.4, 5.2, 6.4], "optB88-vdW": [0.44, 1.11, 2.7, 4.6, 5.9], "RPBE": [0.48, 1.13, 2.5, 4.5, 5.8], "bonds_at_the_saddle": "C–H 1.56 Å", "log10_prefactor": 14.4}, {"step": "C2* → 2 C*", "times": "1/3", "rev-vdW-DF2": [-0.57, 1.45, -1.9, 0.8, 2.6], "r²SCAN+rVV10": [-0.72, 1.53, -2.7, 0.1, 2.0], "optB88-vdW": [-0.42, 1.48, -2.2, 0.5, 2.3], "RPBE": [-0.5, 1.4, -1.4, 1.2, 2.9], "bonds_at_the_saddle": "C–C 1.93 Å", "log10_prefactor": 13.5}, {"step": "CHC* + C* → CCHC*", "times": "2/3", "values": "as above"}, {"step": "2 H* → H2*, with no saddle by assumption", "times": "17/3", "values": "as above"}, {"step": "H2* → H2(g)", "times": "17/3", "values": "as above"}, {"step": "Rh* → Rh(s)", "values": "as above"}]}, "by_thermodynamics": {"about": "Each reactant's most favourable overall reaction by itself or with the film, whatever its rate, among the calculated solids and this network's gases, by rev-vdW-DF2's free energy at 300 °C.", "Rh(cod)Cp": {"reaction": "Rh(cod)Cp(g) → Rh(s) + 35/4 C(s) + 17/4 CH4(g)", "electronic energy, and free energy at 200, 300 and 400 °C with each gas at 1 bar, in eV": {"rev-vdW-DF2": [-5.31, -7.59, -8.02, -8.43], "r²SCAN+rVV10": [-5.47, -7.75, -8.17, -8.58], "optB88-vdW": [-5.5, -7.78, -8.2, -8.61], "RPBE": [-4.63, -6.91, -7.34, -7.74]}, "agreement": "The functionals agree on the sign at 300 °C, where they differ by up to 0.86 eV, or 11% of its mean size."}, "N2H4": {"reaction": "N2H4(g) → 2 H2(g) + N2(g)", "electronic energy, and free energy at 200, 300 and 400 °C with each gas at 1 bar, in eV": {"rev-vdW-DF2": [-0.21, -1.88, -2.13, -2.38], "r²SCAN+rVV10": [-0.06, -1.73, -1.98, -2.23], "optB88-vdW": [-0.34, -2.0, -2.25, -2.51], "RPBE": [-0.4, -2.07, -2.32, -2.57]}, "agreement": "The functionals agree on the sign at 300 °C, where they differ by up to 0.34 eV, or 16% of its mean size."}}, "decomposition_in_the_gas": {"method": "Single points in Gaussian bases in our DFT code, on PBE0-D3(BJ) structures, for the single steps that a search with the learned potential OrbMol-v2 found likeliest. Saddles have transition-state theory's rates, and bonds that break without one a ceiling, from rejoining at every collision. The rates are for 10 Pa of the vapour in 100 Pa of N2, and are forward ones alone, so less is lost where the products rejoin. Surfaces, chains and routes of several steps aren't counted, and can be far faster. Against 5 measured rates of silanes' and aluminium alkyls' eliminations at high pressure, the rates were off by a mean factor of 18.1 in ωB97M-V, 19.8 in PBE0-D3(BJ) and 86.0 in r²SCAN-D4. As free-energy barriers, in ωB97M-V, 8 differences between them of over 0.2 eV (0.68 on average) were 29% off, and 100% had the right sign. So ωB97M-V missed our pass mark (tenfold, with differences under 50% off and 85% right in sign). No transition metal's rate was checked, nor the slowing at low pressure. These rates aren't in the simulation.", "Rh(cod)Cp": {"fastest_at_400_°C": "Rh(cod)Cp → RhCp + cod", "doubts": ["A cyclic diene can pass its hydrogens to the metal and on to another ligand, or lose them as H2, in several steps, which the total lacks.", "Some of these results are doubtful; see the notes after them."], "log10 of a ceiling on the calculated channels' forward rate per second at 200, 300 and 400 °C": {"ωB97M-V": [-16.3, -9.9, -5.5], "PBE0-D3(BJ)": [-18.6, -11.9, -7.1], "r²SCAN-D4": [-21.1, -14.0, -8.9], "ωB97M(2)": [-23.5, -15.9, -10.6], "CCSD(T)": [-22.4, -15.0, -9.7]}, "notes_on_the_results": {"doubts": ["The fastest channel, Rh(cod)Cp → RhCp + cod, needs a change of spin, so its real rate may be lower by many powers of ten.", "ωB97M-V's energy of Rh(cod)Cp → RhCp + cod is 55 kJ/mol below CCSD(T)'s 396 (both electronic), so the main value is unsure."]}}, "N2H4": {"fastest_at_400_°C": "N2H4 → 2 NH2", "doubts": ["The total lacks N2H4 → NHNH + H2, which has no rate but may be faster."], "log10 of a ceiling on the calculated channels' forward rate per second at 200, 300 and 400 °C": {"ωB97M-V": [-16.7, -11.6, -8.0], "PBE0-D3(BJ)": [-16.1, -11.1, -7.6], "r²SCAN-D4": [-13.5, -9.0, -5.9], "ωB97M(2)": [-16.8, -11.7, -8.1], "CCSD(T)": [-15.6, -10.7, -7.3]}}}}, "simulated_growth": {"about": "Simulated every 25 °C. Growth is the metal's atoms a nm² in the last cycle, and counts from 0.15. It's unlimited, as in chemical vapour deposition, if it's over 30 or if a dose of the precursor by itself still deposits over a quarter as much after 200 to 1,900 s of it, on the shared steps, which lack any traps or routes that this cycle's add. That deposit may then still be changing, by tenfold or more. What one reactant deposits otherwise is named at about that share, and etching is a net loss of the metal. Such rates assume an endless supply of gas. Self-limited growth needn't be saturated, since the cycle may clear the residues that stop a reactant by itself. A window is where growth is self-limited, the metal's share of the deposit is within 9 at.% of the film's, the precursor doesn't go on depositing with its residues, and no foreign solid is named. One is named only if it's favoured at the end of every dose (in unlimited growth, of the precursor's), among the elements and the incomplete set of compounds, nearly all binary, that were calculated. The face also has to hold over one atom a nm² of each of its foreign elements, even if only in whole ligands, so a solid may be favoured within a window too. Of several, the one that gains most for each of its atoms is named, though another may be more stable. Where the cycles swing, and no solid passes that test in all of them, one that passes it in over half of them is named. All four functionals put every checked deposition from a halide, a carbonyl or RuO4 too far uphill, by about half of its enthalpy's mean size, so a lack of growth, or etching, may be false even where they agree.", "doubt": "In the model all sites are alike, and each fragment and top has the best place that was found, so on this face every site can act as the step's edge, and the terraces have no paths of their own. As the precursor lands, a ligand already lets go of much of its hold on the metal, so its binding includes that, and its first barriers aren't those of the whole molecule. Whether a search finds such a form is partly chance, and can make similar precursors' binding differ by over 2 eV. The precursor's carbon has no sink in the model's main runs, so any that stays shuts the face, and limits the growth by assumption. A lack of deposition by the precursor alone, or a window's upper end, is therefore no sign that it's stable. In the other limit, if its carbon can also become graphite with no barrier, which may be too easy, the precursor alone first goes on depositing at 300 °C in rev-vdW-DF2. Only bare C atoms and chains become graphite, so any other fragments can jam the face, and delay that by over 100 K. At 275 °C in rev-vdW-DF2; 275 to 300 °C in optB88-vdW the cycles don't settle, but swing, and their mean is given. Such swings need the model's uniform layer, and may not be real. Whether rev-vdW-DF2 has a window rests on which adsorbates are assumed to crowd each other.", "rev-vdW-DF2": {"outcomes": {"50 to 275 °C": "no growth of Rh, with solid C favoured", "300 to 325 °C": "self-limited growth, with solid C favoured", "350 to 650 °C": "self-limited growth"}, "°C": [100, 150, 200, 250, 300, 350, 400], "Rh in a cycle": [0, 0, 0, 0.019, 1.2], "Rh from the precursor alone, with no sink for its carbon": [0, 0, 0, 0, 0, 0, 0], "Rh from the precursor alone, if its residues can form solids, and its carbon graphite, with no barrier": [0, 0, 0, 0, 1.9, 2.0, 3.9], "where_the_layer_swings_from_cycle_to_cycle_so_that_the_last_ones'_mean_is_given": "275 °C", "C left in broken ligands by its first dose": [21, 21, 21, 21, 20, 18, 17], "at_275_°C_where_the_cycles_give_no_growth": {"left_on_each_nm2": {"CCHC*": 2.8, "CCHCC*": 0.49}}}, "r²SCAN+rVV10": {"outcomes": {"50 °C": "no growth of Rh", "75 to 225 °C": "no growth of Rh, with solid C favoured", "250 to 275 °C": "no growth of Rh", "300 °C": "no growth of Rh, with solid C favoured", "325 to 350 °C": "self-limited growth, with solid C favoured", "375 to 650 °C": "self-limited growth"}, "°C": [100, 150, 200, 250, 300, 350, 400], "Rh in a cycle": [0, 0, 0, 0, 0.056, 0.91], "Rh from the precursor alone, with no sink for its carbon": [0, 0, 0, 0, 0, 0, 0], "Rh from the precursor alone, if its residues can form solids, and its carbon graphite, with no barrier": [0, 0, 0, 0, 0, 0.9, 2.2], "C left in broken ligands by its first dose": [21, 21, 21, 21, 20, 19, 18], "at_300_°C_where_the_cycles_give_no_growth": {"left_on_each_nm2": {"CCHCHC*": 2.2, "N*": 1.6, "C*": 0.26}, "most_limiting_step": "CHCHC* → CHC* + CH*, in the dose and purge of N2H4. Its barrier on the bare face is 1.26 eV. Made ten times faster both ways, it raises the growth a few cycles later from 0.056 to 0.14, the most of 55 tried that pile up no residue. Over the last 20 of 200 more cycles the mean growth is 0.13 with that haste, and 0.056 without."}}, "optB88-vdW": {"outcomes": {"50 to 275 °C": "no growth of Rh, with solid C favoured", "300 to 325 °C": "self-limited growth, with solid C favoured", "350 to 650 °C": "self-limited growth"}, "°C": [100, 150, 200, 250, 300, 350, 400], "Rh in a cycle": [0, 0, 0, 0.015], "Rh from the precursor alone, with no sink for its carbon": [0, 0, 0, 0, 0, 0, 0], "Rh from the precursor alone, if its residues can form solids, and its carbon graphite, with no barrier": [0, 0, 0, 0, 0], "where_the_layer_swings_from_cycle_to_cycle_so_that_the_last_ones'_mean_is_given": "275 to 300 °C", "C left in broken ligands by its first dose": [21, 21, 21, 21, 20, 19, 18]}, "RPBE": {"outcomes": {"50 to 650 °C": "no growth of Rh"}, "°C": [100, 150, 200, 250, 300, 350, 400], "Rh in a cycle": [0, 0, 0, 0, 0, 0.0069, 0.009], "Rh from the precursor alone, with no sink for its carbon": [0, 0, 0, 0, 0, 0, 0], "Rh from the precursor alone, if its residues can form solids, and its carbon graphite, with no barrier": [0, 0, 0, 0, 0, 0, 0], "C left in broken ligands by its first dose": [0.021, 0.032, 0.044, 0.062, 0.084, 0.11], "at_400_°C_where_the_cycles_give_no_growth": {"left_on_each_nm2": {"N*": 0.23, "Rh*": 0.079}, "most_limiting_step": "Rh(cod)(Cp)* → Rh(cod)* + (Cp)*, in the dose and purge of Rh(cod)Cp. Its barrier on the bare face is 0.09 eV. Made ten times faster both ways, it raises the growth a few cycles later from 0.009 to 0.022, the most of 52 tried that pile up no residue. Over the last 20 of 200 more cycles the mean growth is 0.022 with that haste, and 0.009 without."}}, "rev-vdW-DF2, if every adsorbate crowds every other": {"50 to 375 °C": "no growth of Rh, with solid C favoured", "400 °C": "self-limited growth, with solid C favoured", "425 to 650 °C": "self-limited growth"}}, "one_simulated_cycle": {"about": "Cycle 3 of rev-vdW-DF2's simulation at 375 °C, on each nm². Only the largest amounts are given.", "doses": [{"dose": "Rh(cod)Cp", "gases_given_off_less_taken_up": {"H2(g)": 6.5, "Rh(cod)Cp(g)": -1.2, "HCN(g)": 0.32, "C2H2(g)": 0.27, "N2(g)": 0.19, "cod(g)": 0.0058}, "left_after_its_purge": {"CCHCHC*": 2.1, "CCHCC*": 1.2, "CCHC*": 0.96, "CHCCCHCHC*": 0.28, "N*": 0.18, "C2*": 0.13}}, {"dose": "N2H4", "gases_given_off_less_taken_up": {"H2(g)": 36000000, "N2H4(g)": -18000000, "N2(g)": 18000000, "NH3(g)": 510000, "HCN(g)": 14, "CH4(g)": 1.5, "NHNH(g)": 0.49}, "left_after_its_purge": {"C*": 2.4, "N*": 0.56, "CN*": 0.32}}]}, "simulated_window_up_to_400_°C": {"rev-vdW-DF2": "350 to 400 °C", "r²SCAN+rVV10": "375 to 400 °C", "optB88-vdW": "350 to 400 °C", "RPBE": "none", "agreement": "The functionals disagree on whether there is one.", "rev-vdW-DF2, if every adsorbate crowds every other": "none", "what the precursor's own deposition leaves of each window if its carbon can also become graphite with no barrier": {"rev-vdW-DF2": "none", "r²SCAN+rVV10": "none", "optB88-vdW": "none"}, "caveat": "Within rev-vdW-DF2's window, a long dose of the precursor by itself favours solid C. It might go on decomposing on that solid, which the model can't show, so a real window may end far lower.", "solids_within_a_cycle": "At 375 °C rev-vdW-DF2 favours solid C after Rh(cod)Cp, by 1.07 eV an atom. The model keeps such atoms on top, for another dose to remove, so a real film may be less pure, or that solid.", "self-limited growth, without the window's other conditions": {"rev-vdW-DF2": "300 to 400 °C", "r²SCAN+rVV10": "325 to 400 °C", "optB88-vdW": "300 to 400 °C", "RPBE": "none"}}}